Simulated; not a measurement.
{"formula": "Ba2GeP2", "space_group": "P2_1/c", "property": "point defect", "of": {"defect": "S on P's site", "site": ["P", "4e", 0.2369, 0.5988, 0.6582]}, "method": {"name": "HSE06 supercell at one k-point, with the atoms held where r²SCAN+rVV10 left them after a search in PBEsol, and corrected for its size", "program": "VASP 6.6.1, with our DFT code for the band gap and the permittivities, and pydefect 0.10.1 for the correction"}, "notes": ["Charges from +3 to −1 were calculated, in a supercell of 60 atoms whose images lie 9.5 Å apart. There, at one mean-value k-point, away from Γ, VASP relaxed 18 defect structures with PBEsol, and then, with r²SCAN+rVV10, the best at each charge that the defect held. A relaxation stops, often at its first step in the second functional, once it is predicted to gain under 4 meV more in the first or 8 meV in the second, and that gain is counted. One that runs out of steps may have up to 50 meV left. The size correction (after Kumagai and Oba) uses a static permittivity of 14.8 to 19.2 by axis. Of two sites it is on the one that is lowest at a charge of +1, by 0.02 eV in PBEsol. Its other charges were started only there, and on another site its levels may differ.", "Only the nearest neighbours are listed, so longer bonds may be left out."], "caution": "The crystal's structure or ground state is in some doubt; see the notes after the results.", "values": {"host_band_gap_eV": 0.94, "stable_charges": [1, -1], "further_charges_may_be_stable": true, "transition_levels": [{"charges": "+1/-1", "above_valence_band_eV": 0.79, "below_conduction_band_eV": 0.15}]}, "structure": {"cell": {"a": 8.561, "b": 9.536, "c": 7.493, "beta": 105.97}, "sites": [["Ba", "4e", 0.0077, 0.1427, 0.2611], ["Ba", "4e", 0.4805, 0.6628, 0.0993], ["Ge", "4e", 0.357, 0.0296, 0.9737], ["P", "4e", 0.2369, 0.5988, 0.6582], ["P", "4e", 0.2446, 0.096, 0.6726]], "relaxed_in": "r²SCAN+rVV10", "starting_structure": "a calculated one from the Materials Project"}, "ground_state": {"method": "r²SCAN+rVV10", "program": "our DFT code", "energy_above_hull_meV_per_atom": 0, "magnetic_order": "none"}, "notes_on_the_results": {"notes": ["VASP then ran HSE06 on four of the defect's structures and on the perfect cell, with the atoms held. Those are the states that were stable in r²SCAN or might become so, and the hybrid hasn't tested any other charge. The valence-band top is the perfect cell's highest level, moved by r²SCAN's step from its k-point to the true top, and the gap of 0.9 eV is HSE06's by our DFT code.", "As the Fermi level rises through the gap, the defect's charge goes from +1 to −1. (+1/−1) lies 0.79 eV above the valence-band top and 0.15 eV below the conduction-band bottom. It takes more than one electron at once, but there the charge 0 lies 0.02 eV higher, so near that a negative U isn't shown.", "Counting from the valence-band top, the study from r²SCAN+rVV10's energies, in the same gap, has (+1/0) at 0.71 eV; (0/−1) at 0.78 eV. That study's energy at a charge of 0 isn't plain r²SCAN's, whose self-interaction tends to spread a carrier. The trapped electron's energy is taken from its orbital, as calculated in the same structure without that carrier. Not all of that study's levels are settled.", "At a charge of +1, it has 1 Ge at 2.34 Å, where P had 1 Ge at 2.29 Å. At a charge of −1, it has 5 Ba at 3.01 to 3.63 Å and 1 Ge at 3.16 Å, where P had 1 Ge at 2.29 Å and 3 Ba at 3.20 to 3.29 Å, and lies 0.7 Å off the site.", "The remaining notes are on the crystal's structure and ground state.", "At its size, the gap in r²SCAN+rVV10 is typically 20 to 40% too narrow, by our tests, and can be under half the real one."], "on_the_method": {"known_error": "Twenty donors' levels were 0.13 eV from measured ones on average, but the eight deeper than 0.1 eV were 0.3 off and the worst 1.2."}}, "run_times": {"this_property": ["Our DFT code, r²SCAN single point (20 atoms, 20 k-points): 18 s on 4 vCPUs (AMD EPYC).", "Our DFT code, r²SCAN single point (20 atoms, 72 k-points): 11 s on 16 vCPUs (AMD EPYC).", "Our DFT code, r²SCAN single point with band energies, 5 runs (20 atoms): from 12 s (36 k-points, bands at 4 k-points) to 28 s (40 k-points, bands at 103 k-points) on 16 vCPUs, summing to 95 s.", "Our DFT code, HSE06 single point with band energies (20 atoms, 36 k-points, bands at 2 k-points): 4.2 min on 32 vCPUs (Intel Xeon).", "Our DFT code, r²SCAN DFPT Γ-point phonons, permittivity and Born charges with their ground state (20 atoms, 40 k-points, further k-points of its own for the field's response): 3.3 min on 16 vCPUs (Intel Xeon).", "pydefect, finite-size charge corrections, 36 runs: 2 to 5 s each on 4 vCPUs, summing to 1.7 min.", "Its runs, timed or not, include those on the perfect crystal, and the semilocal search for the defect's structures."]}}